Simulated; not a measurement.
{"formula": "Mg6SeS5", "space_group": "C2/m", "property": "point defect", "of": {"defect": "interstitial S"}, "method": {"name": "HSE06 supercell at one k-point, with the atoms held where r²SCAN left them after a search in PBEsol, and corrected for its size", "program": "VASP 6.6.1, with our DFT code for the band gap and the permittivities, and pydefect 0.10.1 for the correction", "known_error": "This sort of defect wasn't checked systematically, but donors' levels deeper than 0.1 eV were 0.3 eV from measured ones on average, and anion vacancies' 0.5 eV."}, "notes": ["Charges from 0 to −2 were calculated, in a supercell of 48 atoms whose images lie 9.8 Å apart. There, at one mean-value k-point, away from Γ, VASP relaxed nine defect structures with PBEsol, and then, with r²SCAN, the best at each charge that the defect held. A relaxation stops, often at its first step in the second functional, once it is predicted to gain under 4 meV more in the first or 8 meV in the second, and that gain is counted. One that runs out of steps may have up to 50 meV left. The size correction (after Kumagai and Oba) uses a static permittivity of 15.3.", "Only its likeliest places were calculated, so a lower one may have been missed. Only the nearest neighbours are listed, so longer bonds may be left out.", "The remaining notes are on the crystal's structure and ground state.", "The gap in r²SCAN is typically 20 to 30% too narrow, by our tests."], "caution": "Some of these results are doubtful; see the notes after them.", "values": {"host_band_gap_eV": 3.54, "stable_charges": [0, -2], "further_charges_may_be_stable": true, "transition_levels": [{"charges": "0/-2", "above_valence_band_eV": 3.49, "below_conduction_band_eV": 0.05}]}, "structure": {"cell": {"a": 6.43, "b": 11.138, "c": 6.428, "beta": 109.47}, "sites": [["Mg", "4i", 0.2568, 0, 0.7463], ["Mg", "8j", 0.245, 0.3293, 0.7475], ["Se", "2a", 0, 0, 0], ["S", "2d", 0, 0.5, 0.5], ["S", "4g", 0, 0.3336, 0], ["S", "4h", 0, 0.1667, 0.5]], "relaxed_in": "r²SCAN", "starting_structure": "a calculated one from the Alexandria database"}, "ground_state": {"method": "r²SCAN", "program": "our DFT code", "energy_above_hull_meV_per_atom": 9, "magnetic_order": "none"}, "notes_on_the_results": {"notes": ["VASP then ran HSE06 on four of the defect's structures and on the perfect cell, with the atoms held. Those are the states that were stable in r²SCAN or might become so, and the hybrid hasn't tested any other charge. The valence-band top is the perfect cell's highest level, moved by r²SCAN's step from its k-point to the true top, and the gap of 3.5 eV is HSE06's by our DFT code.", "As the Fermi level rises through the gap, the defect's charge goes from 0 to −2. (0/−2) lies 3.49 eV above the valence-band top and 0.05 eV below the conduction-band bottom. It takes more than one electron at once (negative U), and there the charge −1 lies 0.23 eV higher. No positive state was found to be stable in the gap.", "Counting from the valence-band top, the study from r²SCAN's energies, in the same gap, has no level in the gap.", "At a charge of −2, it has 4 Mg at 2.31 to 2.37 Å and 1 S at 2.82 Å, and 3 S atoms have moved 0.6 to 0.7 Å away from it. At a charge of 0, it has 1 S at 1.98 Å and 3 Mg at 2.41 Å, and one S atom has moved 1.0 Å away from it.", "No run was made at a positive charge, since the search stops where PBEsol shows no level of the defect's own for more holes, so such a state isn't ruled out. That near the conduction-band bottom, and at so high a charge, (0/−2) may not lie in the gap at all, given the error of the correction for the cell's size.", "HSE06 often makes so wide a gap too narrow, by a few tenths of an eV or, in the widest, by over 2 eV, so levels may lie further from one edge or both than is given, and one just inside the true gap may be missed."]}, "run_times": {"this_property": ["Our DFT code, r²SCAN single point (12 atoms, 36 k-points): 8 s on 4 vCPUs (AMD EPYC).", "Our DFT code, HSE06 single point with band energies (12 atoms, 3×3×3 k-mesh, bands at 3 k-points): 40 s on 16 vCPUs (AMD EPYC).", "Our DFT code, r²SCAN single point with band energies (12 atoms, 100 k-points, bands at 4 k-points): 9 s on 4 vCPUs (AMD EPYC).", "Our DFT code, r²SCAN DFPT Γ-point phonons, permittivity and Born charges with their ground state (12 atoms, 36 k-points, further k-points of its own for the field's response): 37 s on 16 vCPUs (AMD EPYC).", "pydefect, finite-size charge corrections, 18 runs: 1 to 3 s each on 4 vCPUs, summing to 33 s.", "Its runs, timed or not, include those on the perfect crystal, and the semilocal search for the defect's structures."]}}